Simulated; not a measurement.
{"formula": "PtAs2", "space_group": "Pa-3", "property": "the elastic constants, and the bulk, shear and Young's moduli", "method": {"name": "small strains, starting from the crystal as relaxed in MS2", "program": "VASP 6.6.1", "run_in": "MS2", "as_run": ["VASP strained the relaxed crystal, in MS2."], "in_general": "The cell is strained slightly along each independent direction, its atoms are relaxed, and the elastic constants are read from the stresses, in the ground state's own method and magnetic order. The moduli are Hill's means for a dense polycrystal at 0 K. They say how a perfect crystal gives at first, and nothing of when it yields or breaks. Our DFT code, VASP or ABINIT gives the forces and stresses, and our own scripts fit the constants to them. Outside our DFT code they also relax the atoms, and they correct VASP's stress for its cutoff."}, "notes": ["VASP strained the relaxed crystal, in MS2."], "values": {"bulk_modulus_in_GPa": 157, "shear_modulus_in_GPa": 100, "Young's_modulus_in_GPa": 248}, "structure": {"cell": {"a": 5.957}, "sites": [["Pt", "4a", 0, 0, 0], ["As", "8c", 0.3838, 0.3838, 0.3838]], "relaxed_in": "MS2", "starting_structure": "a measured one from the Crystallography Open Database"}, "notes_on_the_results": {"notes": ["Elastic constants in GPa (atoms relaxed under strains of about 1%): C₁₁ = 339, C₁₂ = 66.4, C₄₄ = 81.4.", "A polycrystal, by Hill's mean: bulk modulus 157 GPa, shear modulus 100 GPa, Young's modulus 248 GPa, Poisson's ratio 0.24."]}, "run_times": {"this_calculation": ["The learned potential PET-OMat, finite-difference Hessian to precondition DFT's relaxation, 2 runs (12 atoms): 10 s each on 4 vCPUs (AMD EPYC).", "VASP, MS2 relaxation in a fixed cell for the elastic constants, 2 runs (12 atoms, 250 k-points, 3 steps): 6.3 to 10 min each on 32 vCPUs (AMD EPYC).", "Together these used 8.7 vCPU-hours."]}}